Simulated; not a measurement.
{"formula": "Li5GaO4", "space_group": "Pbca", "property": "refractive index and optical absorption", "method": {"name": "r²SCAN by independent particles, moved to HSE06's gap, without excitons, local fields, phonons or spin–orbit coupling", "program": "dft", "known_error": "In our tests on 54 crystals with direct gaps over 1.2 eV, it missed the refractive index measured below the gap by 3% on average, while Abbe numbers were about a quarter too high, and absorption near the edge was often only half the measured."}, "notes": ["The remaining notes are on the crystal's structure and ground state.", "The gap in r²SCAN is typically 20 to 30% too narrow, by our tests."], "values": {"refractive_index_at_long_wavelengths": 1.66, "electronic_permittivity": 2.75, "refractive_index_at_589_nm": 1.68, "refractive_index_at_589_nm_by_polarisation": {"along a": 1.69, "along b": 1.67, "along c": 1.68}, "birefringence_at_long_wavelengths": 0.015, "birefringence_at_589_nm": 0.016, "abbe_number": 46, "onset_of_direct_absorption_at_1_per_μm_eV": 5.69, "onset_above_band_gap_eV": 0.0, "onset_of_direct_absorption_at_10_per_μm_eV": 6.11, "direct_absorption_at_589_nm_per_μm": 0, "efficiency_of_an_ideal_solar_cell_0.5_μm_thick_by_direct_absorption_percent": 0.0}, "structure": {"cell": {"a": 9.046, "b": 9.135, "c": 9.115}, "sites": [["Li", "8c", 0.1032, 0.1568, 0.1184], ["Li", "8c", 0.1044, 0.6465, 0.8729], ["Li", "8c", 0.127, 0.1211, 0.8543], ["Li", "8c", 0.164, 0.1202, 0.3927], ["Li", "8c", 0.1401, 0.6063, 0.6113], ["Ga", "8c", 0.1175, 0.6175, 0.1453], ["O", "8c", -0.0005, 0.7439, 0.0325], ["O", "8c", 0.0131, 0.0049, 0.2497], ["O", "8c", 0.2385, 0.7453, 0.2491], ["O", "8c", 0.2446, 0.5338, 0.0083]], "relaxed_in": "r²SCAN", "starting_structure": "a measured one from the Crystallography Open Database"}, "ground_state": {"method": "r²SCAN", "program": "dft", "energy_above_hull_meV_per_atom": 0, "magnetic_order": "none"}, "notes_on_the_results": {"notes": ["Every transition is moved up by 1.07 eV, which makes the least direct gap 5.69 eV, as in HSE06. That is also its band gap.", "The transition across r²SCAN's least direct gap, at Γ, is allowed: its Kane energy 2|p|²/m is 5.60 eV, as a mean over polarisations (5.7 along a, 5.5 along b and 5.7 along c). That is summed over the 3 transitions within about 0.03 eV of the lowest.", "The polarisations' onsets lie close together: their spread, from where one reaches 1 per μm to where all do, is 0.01 eV.", "Up to 13 eV, the mean ε₂, smoothed by 0.1 eV, has peaks of 2.4 at 8.4 eV and 3.1 at 10.2 eV.", "The onsets share the error of HSE06's gap. In our tests on crystals other than halides to which it gave 4 to 6 eV, HSE06 missed 14 measured band gaps by 0.4 eV on average, nearly always too narrow, and 28 edges of absorption by as much, either way."]}, "run_times": {"this_property": ["HSE06 single point with band energies (80 atoms, 8 k-points, bands at 5 k-points): 43 s on 32 vCPUs (AMD EPYC).", "r²SCAN single point with independent-particle optics (80 atoms, 3×3×3 k-mesh, 395 bands, k·p interpolation between the k-points): 57 s on 16 vCPUs (AMD EPYC).", "r²SCAN single point with independent-particle optics (80 atoms, 3×3×3 k-mesh, 1 k-point for the optics, 127 empty bands): 32 s on 16 vCPUs (AMD EPYC).", "Together these used 47 vCPU-minutes."]}}